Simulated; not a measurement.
{"formula": "Na3FeS3", "space_group": "P2_1/c", "property": "magnetic ordering temperature, exchange couplings and magnons", "method": {"name": "r²SCAN linear response, with a classical Monte Carlo", "program": "The DFT code and UppASD 6.0.2"}, "notes": ["The spins are turned slightly, with all the electrons free to relax, and the energy is mapped on E = −Σ J e·e over pairs of unit vectors, so a positive J favours parallel spins.", "The magnons are from linear spin-wave theory without anisotropy.", "The Curie–Weiss temperature is much rougher than an ordering temperature, and can have the wrong sign where couplings compete.", "A coupling's neighbours are the number of such pairs that an atom of its first site has, on average.", "With the same couplings, quantum spins S would have mean-field and Curie–Weiss temperatures (S + 1)/S times as large as these classical ones.", "An element's sites are numbered as they come in the structure.", "The remaining notes are on the crystal's structure and ground state.", "r²SCAN can choose the wrong magnetic order, or give one to a crystal that really has none."], "caution": "Some of these results are doubtful; see the notes after them.", "structure": {"cell": {"a": 7.116, "b": 6.855, "c": 14.441, "beta": 119.91}, "sites": [["Na", "4e", 0.0563, 0.018, 0.2829], ["Na", "4e", 0.2732, 0.5127, 0.614], ["Na", "4e", 0.3061, 0.0129, 0.596], ["Fe", "4e", 0.3445, 0.6315, 0.4227], ["S", "4e", 0.0544, 0.7486, 0.4263], ["S", "4e", 0.3455, 0.7296, 0.2748], ["S", "4e", 0.3438, 0.2015, 0.9271]], "relaxed_in": "r²SCAN", "starting_structure": "a calculated one from the Materials Project"}, "values": {"neel_temperature_K": 29, "mean_field_temperature_K": 680, "curie_weiss_temperature_K": -722, "model_keeps_the_order": true, "magnon_bandwidth_meV": 24, "fastest_magnon_speed_km_per_s": 12, "slowest_magnon_speed_km_per_s": 3.7, "mean_spins_with_what_they_induce_μB": {"Fe": 4.66}, "chief_couplings": [{"pair": "Fe–Fe", "distance_Å": 2.87, "neighbours": 1, "spins": "opposed", "J_meV": -170.4}, {"pair": "Fe–Fe", "distance_Å": 6.57, "neighbours": 1, "spins": "opposed", "J_meV": -2.8}, {"pair": "Fe–Fe", "distance_Å": 7.25, "neighbours": 2, "spins": "parallel", "J_meV": -1.7}]}, "ground_state": {"method": "r²SCAN", "program": "dft", "energy_above_hull_meV_per_atom": 0, "magnetic_order": "antiferromagnetic"}, "notes_on_the_results": {"notes": ["In this calculation it is an insulator. The moments on S1 (0.28 μB) and S2 (0.28 μB) count as induced, and not as spins. Induced moments are by Hirshfeld's partitioning.", "All of one atom's couplings add up to: Fe +176 meV. In such a sum each counts as positive where it favours this order. The model fades them out between 7 and 14 Å, and each sum is of the faded ones, though the chief couplings are given whole. In the model, parallel spins lie 181 meV per spin above this order, with the structure held.", "In the model this order is stable against every small turn, so no spiral, canting or other order lies lower.", "In one direction its order has next to no stiffness, since its layers or chains are hardly coupled or since couplings cancel, and a lone layer or chain of such spins never quite orders. So the Monte Carlo's figure is only an estimate: the temperature at which the order spreads across the finite sample that was simulated, or across one of its layers. Whether and where the real crystal orders would depend on its anisotropy and on quantum fluctuations, which are left out.", "The response is on a k-mesh of 32 points, with a smearing of 0.05 eV.", "For Cr, Mn, Fe and Ni, r²SCAN's couplings are usually too strong (judging by Alaei et al., arXiv:2504.15764). Classical spins order too low, which partly hides that in the temperature.", "The remaining notes are on the crystal's structure and ground state.", "Without a U, the gap in r²SCAN of a compound with moments on an open d shell can be several times too narrow."]}, "run_times": {"this_property": ["r²SCAN single point (28 atoms, 36 k-points, spin-polarised, light settings): 23 s on 16 vCPUs (AMD EPYC).", "r²SCAN single point with exchange couplings (28 atoms, 32 k-points, spin-polarised): 2.6 min on 16 vCPUs (Intel Xeon).", "UppASD, classical Heisenberg Monte Carlo temperature scan with the model's ground state and spin waves (4 spins and 144 couplings per cell, supercells of some thousands of spins): 2.8 min on 2 vCPUs (AMD EPYC).", "Together these used 53 vCPU-minutes."]}}